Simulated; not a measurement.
{"formula": "Na5IrO6", "space_group": "C2/m", "property": "orbital make-up of the electronic states", "method": {"name": "r²SCAN, with Löwdin's projections of the states", "program": "our DFT code", "known_error": "In our tests on 61 crystals, our DFT code and VASP agreed within 0.05 eV on a centre and 1 point on a share nine times in ten, but another choice of orbitals often changes a share by 10 to 60% of itself, and typically moves a centre by 0.1 eV, or by 0.3 for an early metal's d and 0.7 for a metal's p."}, "notes": ["Our DFT code projects the states on free atoms' orbitals, made orthogonal by Löwdin's method, and our own script averages over energy, so counts and shares are approximate.", "A shell's centre is the mean energy of the middle 80% of its filled states, over all its element's atoms, and its marks are the means around their 10% and 90% points. Its count includes its share of the bonds, so a formally empty shell has one too.", "What a shell has below the lowest energy that is counted, as in the 2s bands of N, O and F, is left out, so its count can be short.", "Energies are from the Fermi level, and states are counted down to −12 eV. A shell may have gaps between its marks, so its centre is a mean and needn't be a level. Weight in a distant band can pull a mark far out, and the centre too.", "Densities of states are of both spins, and are converged to about 5%, except beside narrow peaks and in dips. Those at the Fermi level are averaged over about 0.1 eV, so beside a steep edge they take in its tail.", "The rest of the states lies in shells that aren't named, such as most elements' outer s, or in no orbital, as between the atoms. Most metals' empty p shells aren't projected on, so their neighbours' counts and shares take in part of that weight.", "These states are calculated without spin–orbit coupling, which would split Ir 5d.", "The remaining notes are on the crystal's structure and ground state.", "Without a U, r²SCAN can turn an insulating oxide or halide with moments into a metal.", "The magnetic orders were compared without spin–orbit coupling, which is strong on Ir, and can change which is lowest.", "r²SCAN can give a metal moments that are too large, or that the real one lacks, and can choose the wrong order."], "structure": {"cell": {"a": 5.638, "b": 9.69, "c": 5.548, "beta": 110.56}, "sites": [["Na", "2a", 0, 0, 0], ["Na", "4g", 0, 0.3257, 0], ["Na", "4h", 0, 0.1668, 0.5], ["Ir", "2d", 0, 0.5, 0.5], ["O", "4i", 0.2957, 0, 0.7085], ["O", "8j", 0.212, 0.3596, 0.7169]], "relaxed_in": "r²SCAN", "starting_structure": "a calculated one from the Open Quantum Materials Database"}, "values": {"filled_shells": {"Ir 5d": {"electrons_per_atom": 5.9, "centre_eV": -5.66, "lower_mark_eV": -6.3, "upper_mark_eV": -1.7}, "O 2p": {"electrons_per_atom": 5.0, "centre_eV": -2.42, "lower_mark_eV": -5.7, "upper_mark_eV": -0.9}}, "states_at_the_fermi_level_per_eV_per_atom": 0.41, "mean_states_per_eV_per_atom_in_ranges_from_the_fermi_level": {"−1.5 to 0 eV": 0.57, "−0.3 to 0 eV": 0.44, "0 to 0.3 eV": 0.27, "0 to 1.5 eV": 0.22}, "shares_at_the_fermi_level_percent": {"O 2p": 62, "Ir 5d": 34, "the rest": 4}, "states_at_the_fermi_level_per_eV_per_atom_of_its_element": {"Ir 5d": 1.67, "O 2p": 0.51}}, "ground_state": {"method": "r²SCAN", "program": "our DFT code", "energy_above_hull_meV_per_atom": 0, "magnetic_order": "ferromagnetic"}, "notes_on_the_results": {"notes": ["Within 1.5 eV of the Fermi level the density of states, per eV and atom and averaged over about 0.1 eV, is highest (1.20) at −1.20 eV. It stays above half of that from −2.18 to −1.07 eV, which reaches beyond those 1.5 eV. Within 1.5 eV of the Fermi level it is lowest (0.000) at the upper end of that range."]}, "run_times": {"this_property": ["Our DFT code, r²SCAN single point with density of states (12 atoms, 448 k-points, 2,548-point k-mesh for the density of states, spin-polarised): 65 s on 16 vCPUs (AMD EPYC)."]}}